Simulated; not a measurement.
{"formula": "Sc5Ir4Sn", "space_group": "P4/mmm", "property": "relaxed structure and formation energy", "method": {"name": "r²SCAN", "program": "our DFT code", "known_error": "On alloys and other crystals with few anions or none in our tests, it missed measured formation enthalpies by 0.05 eV per atom and volumes by 1.5% on average. Its competing phases and elements may have used any of our builds. Put on one zero, their energies agreed within 0.13 meV per atom in nine of ten, but about one magnetic run in fifty ended in another state."}, "notes": ["A learned potential took the relaxation's first steps, and DFT finished it. No distortion of lower symmetry was looked for, except any that an order of spins or orbitals brings, so the crystal may be unstable against one.", "The values with spin–orbit coupling rest on a further run, with no atom moved. All the others leave it out. In our tests on six compounds, our DFT code and VASP differed by 0.01 eV per atom on average in the coupling's effect on the formation energy.", "The hull is built from a list of measured and predicted phases of these elements, in the same method. Most of those were relaxed by a learned potential and then loosely by DFT, which in a few left the potential's cell as it was.", "In our tests the cohesive energies of 22 transition metals missed by 0.4 eV per atom on average, and a compound carries its elements' errors in proportion.", "The states at the Fermi level are averaged over about 0.1 eV.", "A label such as Sc1 counts that element's sites, in the structure's order.", "The formation energy is relative to hcp Sc (ferromagnetic in r²SCAN, unlike the real metal; the moments lower that metal by about 40 meV per Sc atom), fcc Ir and grey Sn.", "Our list of phases has no other structure of this formula, so none was compared.", "r²SCAN puts grey tin, the reference for Sn, about 0.1 eV per atom too far below white tin, the metal (against the real difference in Mehl et al., arXiv:2010.07168). So a metal's formation energy can be about 0.1 eV too high for each Sn atom, as our fit to measured intermetallics also finds, with a wide scatter. That changes its energy above the hull only where elemental Sn is a competing phase."], "values": {"formation_energy_eV_per_atom": -1.02, "energy_above_hull_meV_per_atom": 17, "cohesive_energy_eV_per_atom": 6.21, "band_gap_eV": 0.0, "states_at_fermi_level_per_eV_per_atom": 0.24, "unenhanced_sommerfeld_coefficient_mJ_per_K2_per_mol_of_atoms": 0.57, "density_g_per_cm3": 10.31, "volume_Å3_per_atom": 17.92, "magnetic_order": "none", "formation_energy_with_spin_orbit_eV_per_atom": -1.005, "band_gap_with_spin_orbit_eV": 0.0, "states_at_fermi_level_with_spin_orbit_per_eV_per_atom": 0.23, "dimensions_of_bonding": 3, "is_polar": false, "nearest_neighbours_Å": {"Sc–Ir": 2.76, "Sn–Sn": 3.15}, "neighbours": {"Sc1": "8 Ir at 2.78 Å and 6 Sc (4 at 3.15 and 2 at 3.31 Å)", "Sc2": "8 Ir (4 at 2.77 and 4 at 2.81 Å) and 6 Sc (4 at 3.15, 1 at 3.31 and 1 at 3.34 Å)", "Sc3": "4 Ir at 2.76 Å, 5 Sc (4 at 3.15 and 1 at 3.34 Å) and 4 Sn at 3.25 Å", "Ir1": "8 Sc (4 at 2.77 and 4 at 2.78 Å) and 4 Ir at 3.15 Å", "Ir2": "8 Sc (4 at 2.76 and 4 at 2.81 Å) and 4 Ir at 3.15 Å", "Sn": "4 Sn at 3.15 Å and 8 Sc at 3.25 Å [cuboctahedron]"}, "shortest_distances_of_other_pairs_Å": {"Ir–Sn": 4.0}, "lowest_mixture_of_other_formulas": [{"formula": "ScIr", "space_group": "Pm-3m", "share_of_atoms": 0.767, "formation_energy_eV_per_atom": -1.122, "structure_is_from": "the Materials Project"}, {"formula": "Sc6Sn5", "space_group": "Ibam", "share_of_atoms": 0.183, "formation_energy_eV_per_atom": -0.729, "structure_is_from": "the Materials Project"}, {"formula": "ScIrSn", "space_group": "P-62m", "share_of_atoms": 0.05, "formation_energy_eV_per_atom": -0.862, "structure_is_by_analogy": true}], "energy_above_that_mixture_meV_per_atom": 17}, "structure": {"cell": {"a": 3.151, "c": 18.039}, "sites": [["Sc", "1a", 0, 0, 0], ["Sc", "2g", 0, 0, 0.1836], ["Sc", "2g", 0, 0, 0.3687], ["Ir", "2h", 0.5, 0.5, 0.0921], ["Ir", "2h", 0.5, 0.5, 0.2785], ["Sn", "1d", 0.5, 0.5, 0.5]], "relaxed_in": "r²SCAN", "before_relaxation": {"source": "a calculated one from the Alexandria database", "space_group": "P4/mmm", "cell": {"a": 3.144, "c": 18.311}, "sites": [["Sc", "1a", 0, 0, 0], ["Sc", "2g", 0, 0, 0.1849], ["Sc", "2g", 0, 0, 0.3705], ["Ir", "2h", 0.5, 0.5, 0.0926], ["Ir", "2h", 0.5, 0.5, 0.28], ["Sn", "1d", 0.5, 0.5, 0.5]]}}, "notes_on_the_results": {"notes": ["The relaxed crystal is itself among the listed phases, one from Alexandria.", "No lower state came from starting with parallel spins."]}, "run_times": {"relaxation_and_ground_state": ["The learned potential PET-MAD, first guess at the structure, which DFT may not use (10 atoms): 20 s on 4 vCPUs (AMD EPYC).", "Our DFT code, r²SCAN single point, 5 runs (10 atoms): from 11 s (196 k-points, light settings) to 20 s (484 k-points) on 4 vCPUs (AMD EPYC), summing to 80 s.", "Our DFT code, r²SCAN relaxation (10 atoms, 196 k-points, 4 steps): 26 s on 4 vCPUs (AMD EPYC).", "Our DFT code, r²SCAN single point with band energies (10 atoms, 324 k-points, bands at 151 k-points): 9 s on 16 vCPUs (AMD EPYC).", "Our DFT code, r²SCAN single point with density of states (10 atoms, 98 k-points, 784-point k-mesh for the density of states): 21 s on 4 vCPUs (AMD EPYC).", "Our DFT code, r²SCAN+SOC single point with density of states (10 atoms, 98 k-points, 784-point k-mesh for the density of states): 26 s on 16 vCPUs (AMD EPYC).", "Together these used 19 vCPU-minutes."]}}